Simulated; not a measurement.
{"formula": "Na4MgNp3N8", "space_group": "R-3m", "property": "magnetic ground state among collinear orders", "method": {"name": "r²SCAN", "program": "dft", "known_error": "On compounds of Ce, Yb and the actinides in our tests, it told rightly whether a magnet has a net moment or is an antiferromagnet in 29 of 41, and gave moments to 30 of 43 that have no magnetic order."}, "notes": ["The moments are spins alone, and a site's is that within a sphere whose radius is about 0.4 of its atom's shortest bond.", "A label such as N1 counts that element's sites, in the structure's order.", "The values with spin–orbit coupling rest on a further run, with no atom moved and the spins started along c. All the others leave it out. A small change in an actinide's spin doesn't show that the coupling matters little.", "A partly filled 5f shell has several states in r²SCAN, and a calculation can end in one that is up to 0.1 eV per atom above the lowest, with another gap and another ranking of the magnetic orders.", "The moments on neptunium are the spins alone, without the orbital moment, which opposes the spin and is usually as large or larger. The real moments on neptunium, and their order, may be quite different, or they may vanish.", "r²SCAN puts the filled 5f levels of neptunium too high and the empty ones too low, so the real gap may be much wider than r²SCAN's.", "With spin–orbit coupling a gap in r²SCAN is usually too narrow, so it needn't be nearer the real one than the gap without."], "caution": "Some of these results are doubtful; see the notes after them.", "structure": {"cell": {"a": 6.779, "c": 16.707}, "sites": [["Na", "3a", 0, 0, 0], ["Na", "9e", 0.5, 0, 0], ["Mg", "3b", 0, 0, 0.5], ["Np", "9d", 0.5, 0, 0.5], ["N", "6c", 0, 0, 0.2304], ["N", "18h", 0.1543, 0.8457, 0.1055]], "relaxed_in": "r²SCAN", "starting_structure": "a calculated one from the Alexandria database"}, "values": {"magnetic_order": "ferrimagnetic", "kind_of_order_is_decided_in_this_method": false, "net_moment_μB_per_formula_unit": 1.0, "magnetisation_T": 0.053, "site_moments_μB": {"Np": [1.11, -1.14], "N1": -0.03, "N2": [0.0, -0.1]}, "with_spin_orbit": {"sizes_of_spin_moments_μB": {"Np": 1.0}, "net_spin_moment_μB_per_formula_unit": 0.92}, "without_it_on_the_same_k_points": {"sizes_of_spin_moments_μB": {"Np": 1.12}, "net_spin_moment_μB_per_formula_unit": 1.0}, "list_of_orders": [{"order": "spins opposed in 2/3 of the Np–Np pairs at 3.39 Å, 2/3 at 5.87 Å and 1/3 at 5.90 Å", "energy_meV_per_magnetic_atom": -12.6}, {"order": "the ground state's order (spins opposed in 2/3 of the Np–Np pairs at 3.39 Å, 2/3 at 5.87 Å and 2/3 at 5.90 Å)", "energy_meV_per_magnetic_atom": -12.6}, {"order": "spins opposed in 2/3 of the Np–Np pairs at 3.39 Å, 1/3 at 5.87 Å and 1/3 at 5.90 Å", "energy_meV_per_magnetic_atom": -11.8}, {"order": "spins opposed in 2/3 of the Np–Np pairs at 3.39 Å, 1/3 at 5.87 Å and 2/3 at 5.90 Å", "energy_meV_per_magnetic_atom": -11.8}, {"order": "parallel spins", "energy_meV_per_magnetic_atom": 0}]}, "ground_state": {"method": "r²SCAN", "program": "dft", "energy_above_hull_meV_per_atom": 24}, "notes_on_the_results": {"notes": ["By their coarse meshes of k-points, the list's energies can be several meV off.", "The magnetic order is undecided, since the lowest states are too close to rank with confidence. One of them has opposed spins and no net moment, and the values are for another. Spins are opposed in 2/3 of the Np–Np pairs at 3.39 Å.", "This is the lowest state found from eight collinear starts. The list's distances and energies, per Np, are from rougher runs with fewer k-points, on the structure relaxed from parallel spins. With the full k-points, and relaxed only where that promised a gain, this state lies 12.6 meV per Np below parallel spins. Relaxing this order promised next to no gain, so its structure is the one to which the parallel start relaxed. The list leaves out further states, from −5.4 up."]}}